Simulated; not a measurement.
{"material": "Mg₀.₃₇₅Zn₀.₆₂₅O/Mg₀.₂₅Zn₀.₇₅O on GaN(0001)", "family": "junctions of wurtzite nitrides and oxides", "design": {"substrate": "GaN", "face": "0001", "first": "Mg0.375Zn0.625O", "second": "Mg0.25Zn0.75O"}, "junction": "Mg₀.₃₇₅Zn₀.₆₂₅O/Mg₀.₂₅Zn₀.₇₅O on GaN(0001)", "substrate": "GaN", "face": "0001", "method": "VASP. Each layer is strained to the substrate's lattice and relaxed in r²SCAN+rVV10. Its band edges are HSE06's, plus the shift that spin–orbit coupling gives the valence edge in r²SCAN. A superlattice of the two, relaxed in r²SCAN, lines them up. An alloy's conduction edge is the centre of its lowest unfolded valley.", "check_against_measurements": {"summary": "Against ten measured wurtzite junctions, all with GaN or ZnO as one side, changes in the barrier for holes were worse than predicting none. That comes from ScAlN on GaN, which missed a second-hand value (Jin et al., 2020, as quoted by Lonergan et al., 2026) by 0.79 eV. Our DFT code gives the same barrier within 0.01, and the cause is unchecked. Scandium was left out of these rules after that was seen. The other nine missed by 0.07 on average, where their measured barriers average only 0.11 and none is over 0.25, so they miss the bar too. Of four barriers for electrons, two came out at about half the measured value, and one at over twice it. Larger barriers are unchecked, and the gaps weren't scored.", "properties": {"barrier for electrons": {"bar": "missed, with only four measured junctions against the six needed, which were 0.18 eV off on barriers that average 0.33", "least_change_taken_as_resolved": "0.35 eV"}, "barrier for holes": {"bar": "missed, with an error in a change of 0.25 eV, or 0.09 without one junction with scandium, where predicting no change has 0.17 and the bar is half of that", "least_change_taken_as_resolved": "0.35 eV"}}, "failed": {"barrier for holes, counting one junction with scandium, which was then left out of the family": "an error in a change of 0.25 eV, against a bar of 0.09 and 0.17 for predicting no change"}}, "limits": "The atoms are at rest and the interfaces abrupt. Each layer is taken as coherent and uniform, whether or not it could be grown so. This method's gaps are mostly too small, by up to about 0.3 eV in cubic III–V compounds, 0.5 in cubic II–VI ones and 0.9 in ZnO, so it can close a narrow gap that is really open. On this polar face the layers' polarisation gives them fields. The barriers are the steps at the interfaces, without those. An alloy's small cell can split its top valence bands without any strain, which lifts its valence edge. The small cell also mixes the valleys, so the conduction edge can lie 0.3 eV above the cell's lowest level, and is then uncertain by about 0.1. The line-up is the mean over two cuts of the alloy's cell, of which the first is shown.", "definition": "A barrier is the step in energy that a carrier meets in passing from the first layer into the second, as the mean of the superlattice's two interfaces. For electrons it is the second layer's conduction edge less the first's, and for holes the first layer's valence edge less the second's.", "barriers_eV": {"HSE06": {"electrons": -0.186, "holes": -0.117}, "HSE06 with spin–orbit coupling": {"electrons": -0.186, "holes": -0.124}}, "alignment_as_calculated": "of type I, with both carriers in the second layer, though its smaller barrier is near enough to zero for the method's error to change the type", "fields_along_0001_in_the_superlattices_layers_MV_per_cm": [0.7, -0.5], "first_layer": {"material": "Mg0.375Zn0.625O", "cell": "one special quasirandom structure of 32 atoms", "unstrained_a_by_Vegards_law_A": 3.231, "mean_strain_in_plane_percent": -1.52, "strain_along_growth_axis_percent": 1.01, "mean_tensile_stress_in_plane_GPa": -4.2, "mean_bond_lengths_A": {"Mg–O": 1.946, "Zn–O": 1.963}, "band_gap_eV": {"HSE06": 3.339, "HSE06 with spin–orbit coupling": 3.332}, "HSE06_valleys_above_conduction_edge_eV": {"Γ": [0.0], "U": [4.4, 4.39, 4.4], "M": [5.17, 5.17, 5.16], "K": [5.74]}, "r2SCAN_splitting_of_top_two_valence_bands_by_strain_and_the_cells_low_symmetry_eV": 0.034, "structure_before_relaxing": {"cell_A": [[6.364, 0.0, 0.0], [-3.182, 5.511, 0.0], [0.0, 0.0, 10.512]], "symbols": ["Mg", "O", "Zn", "O", "Zn", "O", "Mg", "O", "Zn", "O", "Mg", "O", "Zn", "O", "Zn", "O", "Zn", "O", "Zn", "O", "Zn", "O", "Mg", "O", "Zn", "O", "Zn", "O", "Mg", "O", "Mg", "O"], "positions_A": [[0.0, 1.837, 1.314], [0.0, 1.837, 3.285], [1.591, 0.919, 3.942], [1.591, 0.919, 0.657], [0.0, 1.837, 6.57], [0.0, 1.837, 8.541], [1.591, 0.919, 9.198], [1.591, 0.919, 5.913], [-1.591, 4.593, 1.314], [-1.591, 4.593, 3.285], [0.0, 3.674, 3.942], [0.0, 3.674, 0.657], [-1.591, 4.593, 6.57], [-1.591, 4.593, 8.541], [0.0, 3.674, 9.198], [0.0, 3.674, 5.913], [3.182, 1.837, 1.314], [3.182, 1.837, 3.285], [4.773, 0.919, 3.942], [4.773, 0.919, 0.657], [3.182, 1.837, 6.57], [3.182, 1.837, 8.541], [4.773, 0.919, 9.198], [4.773, 0.919, 5.913], [1.591, 4.593, 1.314], [1.591, 4.593, 3.285], [3.182, 3.674, 3.942], [3.182, 3.674, 0.657], [1.591, 4.593, 6.57], [1.591, 4.593, 8.541], [3.182, 3.674, 9.198], [3.182, 3.674, 5.913]]}, "structure_after_relaxing": {"cell_A": [[6.364, 0.0, 0.0], [-3.182, 5.511, 0.0], [0.0, 0.0, 10.521]], "symbols": ["Mg", "O", "Zn", "O", "Zn", "O", "Mg", "O", "Zn", "O", "Mg", "O", "Zn", "O", "Zn", "O", "Zn", "O", "Zn", "O", "Zn", "O", "Mg", "O", "Zn", "O", "Zn", "O", "Mg", "O", "Mg", "O"], "positions_A": [[0.001, 1.827, 1.315], [-0.002, 1.85, 3.269], [1.576, 0.919, 3.958], [1.581, 0.925, 0.627], [-0.008, 1.854, 6.597], [-0.002, 1.827, 8.566], [1.599, 0.917, 9.187], [1.587, 0.917, 5.928], [-1.592, 4.603, 1.315], [-1.587, 4.592, 3.284], [-0.01, 3.67, 3.943], [0.004, 3.663, 0.665], [-1.581, 4.576, 6.59], [-1.598, 4.593, 8.557], [0.012, 3.683, 9.208], [0.01, 3.679, 5.896], [3.182, 1.827, 1.316], [3.179, 1.834, 3.285], [4.784, 0.924, 3.959], [4.784, 0.923, 0.634], [3.188, 1.84, 6.591], [3.182, 1.836, 8.559], [4.763, 0.915, 9.196], [4.775, 0.909, 5.928], [1.595, 4.603, 1.33], [1.579, 4.59, 3.299], [3.184, 3.678, 3.952], [3.18, 3.673, 0.635], [1.585, 4.588, 6.576], [1.607, 4.6, 8.53], [3.18, 3.667, 9.195], [3.174, 3.679, 5.923]]}}, "second_layer": {"material": "Mg0.25Zn0.75O", "cell": "one special quasirandom structure of 32 atoms", "unstrained_a_by_Vegards_law_A": 3.23, "mean_strain_in_plane_percent": -1.49, "strain_along_growth_axis_percent": 1.17, "mean_tensile_stress_in_plane_GPa": -3.8, "mean_bond_lengths_A": {"Mg–O": 1.946, "Zn–O": 1.962}, "band_gap_eV": {"HSE06": 3.036, "HSE06 with spin–orbit coupling": 3.022}, "HSE06_valleys_above_conduction_edge_eV": {"Γ": [0.0], "U": [4.5, 4.53, 4.53], "M": [5.22, 5.24, 5.23], "K": [6.0]}, "r2SCAN_splitting_of_top_two_valence_bands_by_strain_and_the_cells_low_symmetry_eV": 0.032, "structure_before_relaxing": {"cell_A": [[6.364, 0.0, 0.0], [-3.182, 5.511, 0.0], [0.0, 0.0, 10.514]], "symbols": ["Mg", "O", "Zn", "O", "Zn", "O", "Zn", "O", "Zn", "O", "Mg", "O", "Zn", "O", "Zn", "O", "Zn", "O", "Zn", "O", "Mg", "O", "Zn", "O", "Zn", "O", "Zn", "O", "Mg", "O", "Zn", "O"], "positions_A": [[0.0, 1.837, 1.314], [0.0, 1.837, 3.286], [1.591, 0.919, 3.943], [1.591, 0.919, 0.657], [0.0, 1.837, 6.571], [0.0, 1.837, 8.543], [1.591, 0.919, 9.2], [1.591, 0.919, 5.914], [-1.591, 4.593, 1.314], [-1.591, 4.593, 3.286], [0.0, 3.674, 3.943], [0.0, 3.674, 0.657], [-1.591, 4.593, 6.571], [-1.591, 4.593, 8.543], [0.0, 3.674, 9.2], [0.0, 3.674, 5.914], [3.182, 1.837, 1.314], [3.182, 1.837, 3.286], [4.773, 0.919, 3.943], [4.773, 0.919, 0.657], [3.182, 1.837, 6.571], [3.182, 1.837, 8.543], [4.773, 0.919, 9.2], [4.773, 0.919, 5.914], [1.591, 4.593, 1.314], [1.591, 4.593, 3.286], [3.182, 3.674, 3.943], [3.182, 3.674, 0.657], [1.591, 4.593, 6.571], [1.591, 4.593, 8.543], [3.182, 3.674, 9.2], [3.182, 3.674, 5.914]]}, "structure_after_relaxing": {"cell_A": [[6.364, 0.0, 0.0], [-3.182, 5.511, 0.0], [0.0, 0.0, 10.542]], "symbols": ["Mg", "O", "Zn", "O", "Zn", "O", "Zn", "O", "Zn", "O", "Mg", "O", "Zn", "O", "Zn", "O", "Zn", "O", "Zn", "O", "Mg", "O", "Zn", "O", "Zn", "O", "Zn", "O", "Mg", "O", "Zn", "O"], "positions_A": [[0.0, 1.827, 1.314], [-0.003, 1.852, 3.268], [1.569, 0.917, 3.963], [1.586, 0.921, 0.653], [-0.006, 1.844, 6.596], [-0.001, 1.838, 8.567], [1.602, 0.918, 9.231], [1.597, 0.926, 5.929], [-1.588, 4.596, 1.323], [-1.585, 4.59, 3.291], [-0.007, 3.67, 3.955], [0.001, 3.66, 0.665], [-1.589, 4.586, 6.579], [-1.59, 4.59, 8.552], [0.005, 3.683, 9.242], [0.018, 3.683, 5.909], [3.182, 1.827, 1.333], [3.18, 1.834, 3.3], [4.79, 0.92, 3.969], [4.778, 0.92, 0.659], [3.188, 1.841, 6.575], [3.183, 1.838, 8.534], [4.762, 0.914, 9.239], [4.768, 0.915, 5.934], [1.588, 4.596, 1.333], [1.578, 4.589, 3.3], [3.182, 3.684, 3.963], [3.181, 3.67, 0.658], [1.599, 4.598, 6.588], [1.592, 4.592, 8.543], [3.179, 3.671, 9.237], [3.173, 3.671, 5.93]]}}, "superlattice_before_relaxing": {"cell_A": [[6.364, 0.0, 0.0], [-3.182, 5.511, 0.0], [0.0, 0.0, 31.594]], "symbols": ["Mg", "O", "Zn", "O", "Zn", "O", "Mg", "O", "Zn", "O", "Mg", "O", "Zn", "O", "Zn", "O", "Zn", "O", "Zn", "O", "Zn", "O", "Mg", "O", "Zn", "O", "Zn", "O", "Mg", "O", "Mg", "O", "Mg", "O", "Zn", "O", "Zn", "O", "Mg", "O", "Zn", "O", "Zn", "O", "Zn", "O", "Zn", "O", "Mg", "O", "Zn", "O", "Zn", "O", "Zn", "O", "Zn", "O", "Mg", "O", "Zn", "O", "Zn", "O", "Zn", "O", "Zn", "O", "Mg", "O", "Zn", "O", "Zn", "O", "Zn", "O", "Mg", "O", "Zn", "O", "Mg", "O", "Zn", "O", "Zn", "O", "Mg", "O", "Zn", "O", "Zn", "O", "Zn", "O", "Zn", "O"], "positions_A": [[0.001, 1.827, 1.315], [-0.002, 1.85, 3.269], [1.576, 0.919, 3.958], [1.581, 0.925, 0.627], [-0.008, 1.854, 6.597], [-0.002, 1.827, 8.566], [1.599, 0.917, 9.187], [1.587, 0.917, 5.928], [-1.592, 4.603, 1.315], [-1.587, 4.592, 3.284], [-0.01, 3.67, 3.943], [0.004, 3.663, 0.665], [-1.581, 4.576, 6.59], [-1.598, 4.593, 8.557], [0.012, 3.683, 9.208], [0.01, 3.679, 5.896], [3.182, 1.827, 1.316], [3.179, 1.834, 3.285], [4.784, 0.924, 3.959], [4.784, 0.923, 0.634], [3.188, 1.84, 6.591], [3.182, 1.836, 8.559], [4.763, 0.915, 9.196], [4.775, 0.909, 5.928], [1.595, 4.603, 1.33], [1.579, 4.59, 3.299], [3.184, 3.678, 3.952], [3.18, 3.673, 0.635], [1.585, 4.588, 6.576], [1.607, 4.6, 8.53], [3.18, 3.667, 9.195], [3.174, 3.679, 5.923], [0.001, 1.827, 11.836], [-0.002, 1.85, 13.789], [1.576, 0.919, 14.479], [1.581, 0.925, 11.147], [-1.592, 4.603, 11.836], [-1.587, 4.592, 13.805], [-0.01, 3.67, 14.464], [0.004, 3.663, 11.186], [3.182, 1.827, 11.837], [3.179, 1.834, 13.806], [4.784, 0.924, 14.48], [4.784, 0.923, 11.155], [1.595, 4.603, 11.851], [1.579, 4.59, 13.82], [3.184, 3.678, 14.472], [3.18, 3.673, 11.156], [0.0, 1.827, 17.095], [-0.003, 1.852, 19.049], [1.569, 0.917, 19.744], [1.586, 0.921, 16.435], [-0.006, 1.844, 22.377], [-0.001, 1.838, 24.348], [1.602, 0.918, 25.012], [1.597, 0.926, 21.71], [-1.588, 4.596, 17.105], [-1.585, 4.59, 19.072], [-0.007, 3.67, 19.736], [0.001, 3.66, 16.446], [-1.589, 4.586, 22.36], [-1.59, 4.59, 24.333], [0.005, 3.683, 25.024], [0.018, 3.683, 21.691], [3.182, 1.827, 17.114], [3.18, 1.834, 19.081], [4.79, 0.92, 19.75], [4.778, 0.92, 16.44], [3.188, 1.841, 22.356], [3.183, 1.838, 24.315], [4.762, 0.914, 25.02], [4.768, 0.915, 21.715], [1.588, 4.596, 17.114], [1.578, 4.589, 19.081], [3.182, 3.684, 19.744], [3.181, 3.67, 16.439], [1.599, 4.598, 22.369], [1.592, 4.592, 24.325], [3.179, 3.671, 25.018], [3.173, 3.671, 21.711], [0.0, 1.827, 27.637], [-0.003, 1.852, 29.591], [1.569, 0.917, 30.286], [1.586, 0.921, 26.977], [-1.588, 4.596, 27.647], [-1.585, 4.59, 29.614], [-0.007, 3.67, 30.278], [0.001, 3.66, 26.988], [3.182, 1.827, 27.656], [3.18, 1.834, 29.623], [4.79, 0.92, 30.292], [4.778, 0.92, 26.982], [1.588, 4.596, 27.656], [1.578, 4.589, 29.623], [3.182, 3.684, 30.286], [3.181, 3.67, 26.981]]}, "superlattice_after_relaxing": {"cell_A": [[6.364, 0.0, 0.0], [-3.182, 5.511, 0.0], [0.0, 0.0, 31.594]], "symbols": ["Mg", "O", "Zn", "O", "Zn", "O", "Mg", "O", "Zn", "O", "Mg", "O", "Zn", "O", "Zn", "O", "Zn", "O", "Zn", "O", "Zn", "O", "Mg", "O", "Zn", "O", "Zn", "O", "Mg", "O", "Mg", "O", "Mg", "O", "Zn", "O", "Zn", "O", "Mg", "O", "Zn", "O", "Zn", "O", "Zn", "O", "Zn", "O", "Mg", "O", "Zn", "O", "Zn", "O", "Zn", "O", "Zn", "O", "Mg", "O", "Zn", "O", "Zn", "O", "Zn", "O", "Zn", "O", "Mg", "O", "Zn", "O", "Zn", "O", "Zn", "O", "Mg", "O", "Zn", "O", "Mg", "O", "Zn", "O", "Zn", "O", "Mg", "O", "Zn", "O", "Zn", "O", "Zn", "O", "Zn", "O"], "positions_A": [[-0.002, 1.829, 1.324], [-0.007, 1.852, 3.274], [1.573, 0.919, 3.957], [1.578, 0.921, 0.66], [-0.009, 1.85, 6.602], [0.0, 1.819, 8.57], [1.603, 0.917, 9.193], [1.587, 0.918, 5.927], [-1.583, 4.592, 1.326], [-1.585, 4.588, 3.295], [-0.013, 3.666, 3.958], [-0.001, 3.651, 0.648], [-1.585, 4.579, 6.595], [-1.601, 4.594, 8.561], [0.01, 3.678, 9.207], [0.01, 3.678, 5.907], [3.181, 1.828, 1.32], [3.178, 1.835, 3.29], [4.78, 0.921, 3.964], [4.783, 0.919, 0.661], [3.186, 1.84, 6.596], [3.183, 1.835, 8.565], [4.763, 0.913, 9.198], [4.773, 0.904, 5.934], [1.578, 4.591, 1.337], [1.569, 4.584, 3.307], [3.18, 3.679, 3.958], [3.178, 3.675, 0.658], [1.581, 4.586, 6.586], [1.607, 4.598, 8.536], [3.18, 3.666, 9.196], [3.168, 3.681, 5.93], [0.001, 1.827, 11.843], [-0.0, 1.859, 13.796], [1.582, 0.92, 14.475], [1.577, 0.926, 11.15], [-1.592, 4.601, 11.837], [-1.58, 4.591, 13.805], [0.0, 3.682, 14.471], [0.001, 3.658, 11.183], [3.182, 1.828, 11.835], [3.182, 1.837, 13.801], [4.782, 0.92, 14.476], [4.787, 0.926, 11.153], [1.593, 4.602, 11.839], [1.58, 4.591, 13.806], [3.182, 3.683, 14.465], [3.182, 3.673, 11.151], [-0.001, 1.831, 17.102], [-0.004, 1.855, 19.051], [1.571, 0.918, 19.739], [1.579, 0.922, 16.44], [-0.003, 1.844, 22.372], [0.0, 1.84, 24.343], [1.603, 0.921, 25.005], [1.604, 0.93, 21.706], [-1.581, 4.591, 17.101], [-1.583, 4.589, 19.069], [-0.009, 3.67, 19.738], [-0.0, 3.651, 16.424], [-1.588, 4.589, 22.359], [-1.587, 4.592, 24.332], [0.005, 3.682, 25.024], [0.02, 3.685, 21.689], [3.182, 1.829, 17.103], [3.18, 1.836, 19.073], [4.787, 0.919, 19.742], [4.783, 0.92, 16.441], [3.193, 1.845, 22.35], [3.187, 1.839, 24.307], [4.766, 0.915, 25.015], [4.768, 0.914, 21.711], [1.58, 4.59, 17.107], [1.572, 4.586, 19.077], [3.181, 3.685, 19.738], [3.18, 3.673, 16.434], [1.599, 4.599, 22.364], [1.59, 4.594, 24.318], [3.179, 3.672, 25.006], [3.173, 3.672, 21.709], [0.002, 1.828, 27.645], [-0.0, 1.86, 29.602], [1.581, 0.92, 30.284], [1.581, 0.924, 26.974], [-1.587, 4.598, 27.644], [-1.58, 4.59, 29.616], [0.0, 3.681, 30.286], [0.001, 3.656, 26.99], [3.182, 1.829, 27.641], [3.182, 1.838, 29.611], [4.783, 0.919, 30.285], [4.785, 0.924, 26.98], [1.589, 4.597, 27.646], [1.579, 4.59, 29.616], [3.181, 3.684, 30.28], [3.183, 3.673, 26.971]]}, "run_times": ["r²SCAN+rVV10 relaxation of a strained layer in VASP, 2 runs (32 atoms): 1,129 to 1,514 s each on 16 vCPUs (AMD EPYC, Intel Xeon).", "r²SCAN and HSE06 levels of a strained layer in VASP, 2 runs (32 atoms): 2,659 to 2,783 s each on 16 vCPUs (AMD EPYC, Intel Xeon).", "r²SCAN levels of a strained layer, without and with spin–orbit coupling, in VASP, 2 runs (32 atoms): 1,022 to 1,170 s each on 16 vCPUs (AMD EPYC).", "r²SCAN relaxation of the superlattice in VASP, 2 runs (96 atoms): 1,760 to 1,794 s each on 60 vCPUs (AMD EPYC, Intel Xeon)."]}